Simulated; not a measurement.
{"formula": "KH2At", "space_group": "P2_1/m", "property": "effective masses", "method": {"name": "r²SCAN+rVV10 without spin–orbit coupling or phonons, as the bare bands' conductivity masses, averaged over each edge's carriers at 300 K", "program": "The DFT code and BoltzTraP2 26.3.1", "known_error": "Without spin–orbit coupling, masses in compounds of Tl, Pb, Bi, Po or At can be far off, and in our tests on two lead chalcogenides were about four times the measured ones or more."}, "notes": ["The layers lie in the ab plane.", "A carrier's mass is the harmonic mean over directions.", "The distance to the next band is the least at one k-point, among the states within 0.1 eV of the edge.", "Spin–orbit coupling on its heavy atoms can change the masses markedly.", "Values are capped at 50 mₑ. A heavier mass is only rough, and the interpolation's noise can make it far too light.", "Coordinates of k are in the reciprocal axes of the conventional cell.", "The remaining notes are on the crystal's structure and ground state.", "Nearly all the compounds of At from which the hull is built are copies of like elements' compounds, so a missing competing phase is likelier than usual.", "Spin–orbit coupling, left out unless a result names it, is strong in At. In our r²SCAN tests it raised four astatides' formation energies by 0.2 eV per At atom, lowered KAtF₄'s by as much, and narrowed the astatides' gaps by up to 0.9 eV.", "The gap in r²SCAN+rVV10 is typically 20 to 30% too narrow, by our tests.", "With spin–orbit coupling a gap in r²SCAN+rVV10 is usually too narrow, so it needn't be nearer the real one than the gap without."], "structure": {"cell": {"a": 4.978, "b": 5.108, "c": 9.49, "beta": 98.06}, "sites": [["K", "2e", 0.2991, 0.25, 0.1826], ["H", "4f", 0.3554, 0.677, 0.5377], ["At", "2e", 0.1961, 0.25, 0.8022]], "relaxed_in": "r²SCAN+rVV10", "starting_structure": "a guess, made by putting other elements into another crystal's structure, with its cell estimated from like compounds, by learned potentials and a fit to DFT's volumes"}, "values": {"electron_mass_mₑ": 0.46, "electron_masses_by_direction_mₑ": {"along a": 0.3, "along b": 0.44, "normal to the ab plane": 1.1}, "electron_mass_within_layers_mₑ": 0.36, "electron_density_of_states_mass_mₑ": 0.51, "effective_density_of_conduction_states_at_300_K_per_cm3": 9.2e+18, "conduction_bottom_at": "zone-boundary point k = (0, 0, 0.5)", "distance_to_the_next_conduction_band_eV": 0.91, "hole_mass_mₑ": 1.6, "hole_masses_by_direction_mₑ": {"along a": 0.67, "along b": 3.2, "normal to the ab plane": "over 50"}, "hole_mass_within_layers_mₑ": 1.1, "hole_density_of_states_mass_mₑ": 3.2, "effective_density_of_valence_states_at_300_K_per_cm3": 1.5e+20, "valence_top_at": "Γ", "distance_to_the_next_valence_band_eV": 0.04}, "ground_state": {"method": "r²SCAN+rVV10", "program": "dft", "energy_above_hull_meV_per_atom": 39, "magnetic_order": "none"}, "notes_on_the_results": {"notes": ["The valence band comes within 0.02 eV of its top at the zone-boundary point k = (0, 0, 0.5) too.", "Holes, whose edge lies at Γ: 0.67 mₑ along a, 3.19 along b and 73 normal to the ab plane, with a harmonic mean of 1.64. Within the layers the mass runs from 0.67 mₑ along a to 3.19 along b, with a harmonic mean of 1.10. Their band comes within 0.02 eV of that edge at the zone-boundary point k = (0, 0, 0.5), where the gap counts as direct. Their density-of-states mass, with all bands and valleys, is 3.25 mₑ. At the edge's own wavevector, the next band lies 0.10 eV lower. Among the states within 0.1 eV of the edge, that vertical distance falls to about 0.04 eV."]}, "run_times": {"this_property": ["r²SCAN+rVV10 single point with band energies, 5 runs (8 atoms, 40 k-points): from 10 s (bands at 73 k-points) to 22 s (bands at 320 k-points) on 16 vCPUs (Intel Xeon), summing to 76 s.", "r²SCAN+rVV10 single point with band energies (8 atoms, 40 k-points, bands at 45 k-points): 22 s on 4 vCPUs (Intel Xeon).", "BoltzTraP2, band interpolation and Boltzmann transport (8 atoms, 6 bands, 516 irreducible k-points): 28 s on 4 vCPUs (Intel Xeon).", "Together these used 24 vCPU-minutes."]}}